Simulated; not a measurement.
{"formula": "CsCeZnS3", "space_group": "Cmcm", "property": "Bader charges", "method": {"name": "r²SCAN+rVV10, with Bader's analysis of the density", "program": "our DFT code", "known_error": "In our tests on over 100 crystals, our DFT code's and VASP's mean charges of an element differed by 0.01 e in the median, and by about 0.3 e at most, in perchlorates, where our DFT code's match a calculation with all the electrons."}, "notes": ["A Bader charge is not an oxidation state: in a salt it's usually smaller, and in an alloy it also counts how the atoms share the space.", "Our own script averages the atoms' charges, and gives any maximum of the density on a bond between two like atoms of a non-metal or metalloid to those atoms.", "The remaining notes are on the crystal's structure and ground state.", "r²SCAN leaves the 4f electron of trivalent Ce at the Fermi level, which can make an insulator a metal. A partly filled 4f shell has several states in r²SCAN, and a calculation can end in one that is up to 0.1 eV per atom above the lowest.", "r²SCAN+rVV10 can choose the wrong magnetic order, or give one to a crystal that really has none."], "caution": "The crystal's structure or ground state is in some doubt; see the notes after the results.", "values": {"mean_charges_e": {"Cs": 0.82, "Ce": 1.88, "Zn": 0.85, "S": -1.18}, "mean_basin_volumes_Å3": {"Cs": 37.8, "Ce": 20.0, "Zn": 13.5, "S": 33.4}}, "structure": {"cell": {"a": 4.134, "b": 15.169, "c": 10.957}, "sites": [["Cs", "4c", 0, 0.2614, 0.25], ["Ce", "4a", 0, 0, 0], ["Zn", "4c", 0, 0.5411, 0.25], ["S", "4c", 0, 0.9503, 0.25], ["S", "8f", 0, 0.3813, 0.5694]], "relaxed_in": "r²SCAN+rVV10", "starting_structure": "a calculated one from the Alexandria database"}, "ground_state": {"method": "r²SCAN+rVV10", "program": "our DFT code", "energy_above_hull_meV_per_atom": 0, "magnetic_order": "antiferromagnetic"}, "notes_on_the_results": {"notes": ["The remaining notes are on the crystal's structure and ground state.", "Beside the open 4f shell of trivalent Ce, the gap in r²SCAN+rVV10 usually opens at the 4f levels, and one of this size was typically a third of HSE06's in our tests."]}, "run_times": {"this_property": ["Our DFT code, r²SCAN+rVV10 single point with Bader charges (24 atoms, 72 k-points, spin-polarised): 58 s on 16 vCPUs (AMD EPYC)."]}}